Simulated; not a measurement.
{"formula": "CaZnCoF6", "space_group": "P-31c", "property": "band gap and magnetic moments under pressure", "method": {"name": "r²SCAN+U (U = 2.3 eV on Co), from cells of slightly less and more volume with the shape and atoms relaxed, at 0 K", "program": "dft", "known_error": "In our tests of r²SCAN on nine mostly stiff crystals without moments, the gap's dE/d ln V was on average 1.0 eV from the measured one and its dE/dP 7 meV per GPa, though a soft crystal's error per GPa can be many times that, and those tests say nothing of a magnet's slopes."}, "notes": ["The remaining notes are on the crystal's structure and ground state.", "In our tests on five chlorides and bromides, the gap in r²SCAN with a U was up to 1.5 eV too narrow. We have tested no fluoride, whose gap may be several eV too narrow.", "r²SCAN+U can choose the wrong magnetic order, or give one to a crystal that really has none."], "caution": "Some of these results are doubtful; see the notes after them.", "structure": {"cell": {"a": 5.285, "c": 9.688}, "sites": [["Ca", "2b", 0, 0, 0], ["Zn", "2c", "1/3", "2/3", 0.25], ["Co", "2d", "2/3", "1/3", 0.25], ["F", "12i", -0.0019, 0.3484, 0.6376]], "relaxed_in": "r²SCAN+U (U = 2.3 eV on Co)", "starting_structure": "a calculated one from the Alexandria database"}, "values": {"gap_slope_with_pressure_meV_per_GPa": -5.9, "gap_slope_with_log_volume_eV": 0.48, "least_direct_gap_slope_with_log_volume_eV": 0.52, "log_moment_slope_with_log_volume": -0.01, "hydrostatic_bulk_modulus_GPa": 81.5}, "ground_state": {"method": "r²SCAN+U", "program": "dft", "energy_above_hull_meV_per_atom": 22, "band_gap_eV": 4.05, "magnetic_order": "ferromagnetic", "kind_of_order_is_decided_in_this_method": false}, "notes_on_the_results": {"notes": ["With 2% less and more volume (steps of 0.02 in ln V), and the shape and atoms relaxed, in the same magnetic order, the pressure changes by +1.70 and −1.56 GPa, which is a bulk modulus of 81.5 GPa. Each 1% of volume changes a by 0.19% and c by 0.62%.", "The r²SCAN+U gap changes by −10 meV when squeezed and by +9 meV when stretched, so dE/d ln V is 0.48 eV and dE/dP is −5.9 meV per GPa.", "The least direct gap changes by −11 meV when squeezed and by +10 meV when stretched, so its dE/d ln V is 0.52 eV and its dE/dP is −6.4 meV per GPa.", "The integral of the spin density's size, which is 0.34 μB per atom, changes by +0.01% when squeezed and by −0.01% when stretched, so d ln m/d ln V is −0.01. The net moment doesn't change.", "A slope of under 1 eV in the volume is within the method's error, so even its sign is unsure.", "The remaining notes are on the crystal's structure and ground state.", "The magnetic order is undecided, since the lowest states are too close to rank with confidence."]}, "run_times": {"this_property": ["r²SCAN+U relaxation in a fixed cell, 5 runs (18 atoms, 196 k-points, spin-polarised): from 12 s (1 step) to 30 s (4 steps) on 16 vCPUs (AMD EPYC), summing to 1.7 min.", "r²SCAN+U single point with band energies, 3 runs (18 atoms, 196 k-points, bands at 32 k-points, spin-polarised): 15 to 19 s each on 16 vCPUs (AMD EPYC), summing to 50 s.", "Together these used 41 vCPU-minutes."]}}